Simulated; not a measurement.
{"formula": "RaCoF4", "space_group": "P2_1", "property": "altermagnetism and spin splitting", "method": {"name": "r²SCAN+U (U = 2.3 eV on Co)", "program": "dft", "known_error": "Its classing of a given order agreed with a second analysis for all 137 antiferromagnets in our tests, so it is as sure as the calculated order and structure."}, "notes": ["These values belong to the calculated collinear order, which may well not be the real one, and another order would have others.", "The values leave out spin–orbit coupling.", "The remaining notes are on the crystal's structure and ground state.", "Nearly all the compounds of Ra from which the hull is built are copies of like elements' compounds, so a missing competing phase is likelier than usual.", "In our tests on five chlorides and bromides, the gap in r²SCAN with a U was up to 1.5 eV too narrow. We have tested no fluoride, whose gap may be several eV too narrow.", "r²SCAN+U can choose the wrong magnetic order, or give one to a crystal that really has none.", "With a U, an order of the d orbitals can distort a crystal far more than it really does."], "structure": {"cell": {"a": 4.298, "b": 5.945, "c": 7.575, "beta": 106.16}, "sites": [["Ra", "2a", 0.1394, 0, 0.2811], ["Co", "2a", 0.4118, 0.0271, 0.8184], ["F", "2a", 0.0784, 0.5298, 0.1561], ["F", "2a", 0.3016, 0.2382, 0.6063], ["F", "2a", 0.3266, 0.7652, 0.6512], ["F", "2a", 0.4816, 0.3259, 0.9597]], "relaxed_in": "r²SCAN+U (U = 2.3 eV on Co)", "starting_structure": "a guess, made by putting other elements into another crystal's structure, with its cell estimated from like compounds, by learned potentials and a fit to DFT's volumes"}, "values": {"is_altermagnet": false, "largest_spin_moment_within_a_sphere_μB": 2.6, "best_other_order_less_best_altermagnet_meV_per_magnetic_atom": -11}, "ground_state": {"method": "r²SCAN+U", "program": "dft", "energy_above_hull_meV_per_atom": 0, "magnetic_order": "antiferromagnetic"}, "notes_on_the_results": {"notes": ["In the calculated order, spins are opposed in all of the Co–Co pairs at 3.98 Å and in all at 4.30 Å. The real crystal's pattern can be another.", "It isn't an altermagnet, since a translation takes one spin's atoms to the other's, which makes the two spins' bands the same at every k-point. Of the orders that were searched, the best altermagnet lies 11 meV per Co higher. That compares the best order of each sort on the structure and k-points of the search's rougher runs, and so leaves out what each gains by relaxing.", "The remaining notes are on the crystal's structure and ground state.", "The crystal's structure is within 0.1 Å of space group Cmc2_1.", "The crystal's relaxation began in space group Cmc2_1 with 12 atoms in the primitive cell, and didn't keep that symmetry."]}}